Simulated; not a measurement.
{"formula": "Zr2V3Co", "space_group": "Amm2", "property": "relaxed structure and formation energy", "method": {"name": "r²SCAN", "program": "dft", "known_error": "On magnetic metals in our tests, it missed measured formation enthalpies by 0.08 eV per atom and volumes by 2% on average. Its competing phases and elements may have used any of our builds. Put on one zero, their energies agreed within 0.13 meV per atom in nine of ten, but about one magnetic run in fifty ended in another state."}, "notes": ["A learned potential took the relaxation's first steps, and DFT finished it. No distortion of lower symmetry was looked for, except any that an order of spins or orbitals brings, so the crystal may be unstable against one.", "The hull is built from a list of measured and predicted phases of these elements, in the same method. Most of those were relaxed by a learned potential and then loosely by DFT, which in a few left the potential's cell as it was.", "In our tests the cohesive energies of 22 transition metals missed by 0.4 eV per atom on average, and a compound carries its elements' errors in proportion.", "The states at the Fermi level are averaged over about 0.1 eV.", "A label such as Zr1 counts that element's sites, in the structure's order.", "The formation energy is relative to ω-Zr (lower in r²SCAN than its usual form), bcc V and ferromagnetic fcc Co (lower in r²SCAN than its usual form).", "r²SCAN puts the magnetic metals Cr, Fe and Co too low in energy beside many of their compounds, so one that has been made can seem unstable, most of all where that element is among its competing phases. In our tests, the formation energies of CoSb, Co₂P, Zr₂Co, HfCo₂, FeGe, FeSi and Cr₃Si lay about 0.1 to 0.2 eV per atom above measured ones, but those of Pt's alloys with Cr or Fe (CrPt₃, FePt, FePt₃ and Fe₃Pt) lay about as far below."], "caution": "Some of these results are doubtful; see the notes after them.", "structure": {"cell": {"a": 8.314, "b": 5.245, "c": 8.709}, "sites": [["Zr", "4c", 0.1944, 0, 0], ["Zr", "4c", 0.3224, 0, 0.3325], ["V", "2a", 0, 0, 0.5051], ["V", "2b", 0.5, 0, 0.8579], ["V", "4c", 0.2669, 0, 0.6675], ["V", "4d", 0, 0.2512, 0.2512], ["Co", "4e", 0.5, 0.2498, 0.5884]], "relaxed_in": "r²SCAN", "before_relaxation": {"source": "a calculated one, made by putting other elements into a structure from the Materials Project or the Crystallography Open Database and relaxing it with the learned potential PET-OMat", "space_group": "Amm2", "cell": {"a": 8.305, "b": 5.21, "c": 8.814}, "sites": [["Zr", "4c", 0.1925, 0, 0], ["Zr", "4c", 0.3201, 0, 0.3308], ["V", "2a", 0, 0, 0.5006], ["V", "2b", 0.5, 0, 0.8523], ["V", "4c", 0.2624, 0, 0.6659], ["V", "4d", 0, 0.2497, 0.2504], ["Co", "4e", 0.5, 0.2488, 0.5853]]}}, "values": {"formation_energy_eV_per_atom": -0.075, "energy_above_hull_meV_per_atom": 32, "cohesive_energy_eV_per_atom": 5.1, "band_gap_eV": 0.0, "states_at_fermi_level_per_eV_per_atom": 0.92, "unenhanced_sommerfeld_coefficient_mJ_per_K2_per_mol_of_atoms": 2.17, "density_g_per_cm3": 6.89, "volume_Å3_per_atom": 15.82, "magnetic_order": "ferrimagnetic", "kind_of_order_is_decided_in_this_method": false, "net_moment_μB_per_formula_unit": 0.25, "dimensions_of_bonding": 3, "is_polar": true, "nearest_neighbours_Å": {"V–Co": 2.4, "V–V": 2.51, "Zr–V": 2.83, "Zr–Co": 2.9}, "neighbours": {"Zr1": "10 V at 2.83 to 3.08 Å, 2 Co at 2.96 Å and 4 Zr (1 at 3.09, 2 at 3.18 and 1 at 3.23 Å)", "Zr2": "4 Co (2 at 2.90 and 2 at 2.98 Å), 4 Zr (1 at 2.95, 1 at 3.09 and 2 at 3.18 Å) and 8 V at 2.95 to 3.07 Å", "V1": "6 V (2 at 2.51, 2 at 2.57 and 2 at 2.63 Å) and 6 Zr (2 at 3.07 and 4 at 3.08 Å) [icosahedron]", "V2": "4 Co (2 at 2.40 and 2 at 2.69 Å), 2 V at 2.55 Å and 6 Zr (2 at 2.83 and 4 at 3.02 Å) [icosahedron]", "V3": "2 Co at 2.44 Å, 4 V (1 at 2.55, 1 at 2.63 and 2 at 2.68 Å) and 6 Zr at 2.95 to 3.06 Å [icosahedron]", "V4": "6 V at 2.51 to 2.68 Å and 6 Zr (2 at 3.00, 2 at 3.02 and 2 at 3.07 Å) [icosahedron]", "Co": "4 V (1 at 2.40, 2 at 2.44 and 1 at 2.69 Å), 2 Co at 2.62 Å and 6 Zr (2 at 2.90, 2 at 2.96 and 2 at 2.98 Å) [icosahedron]"}, "lowest_mixture_of_other_formulas": [{"formula": "V3Co", "space_group": "Pm-3n", "share_of_atoms": 0.667, "formation_energy_eV_per_atom": -0.16, "structure_is_from": "the Materials Project"}, {"formula": "Zr", "share_of_atoms": 0.333}], "energy_above_that_mixture_meV_per_atom": 32}, "notes_on_the_results": {"notes": ["Another order lies about as low in the rougher runs, and the net moment is small, so the kind of order isn't decided.", "Another structure of this formula, one built by analogy with a form of Zr₂V₃Fe, in space group R-3m, lies 20 meV per atom below the crystal. That structure has a formation energy of −0.095 eV per atom and 15.8 Å³ per atom, and is listed with 6 atoms in its primitive cell. On its own mesh of k-points, that structure's gap is zero in r²SCAN.", "DFT often gives a metal weak moments that the real one lacks, so this one's may not be real."]}, "run_times": {"relaxation_and_ground_state": ["The learned potential PET-OMat, first guess at the structure, which DFT may not use (12 atoms): 8 s on 4 vCPUs (AMD EPYC).", "r²SCAN single point, 5 runs (12 atoms): from 15 s (180 k-points, light settings) to 76 s (180 k-points, spin-polarised, light settings) on 4 vCPUs, summing to 3.3 min.", "r²SCAN single point, 3 runs (spin-polarised): from 38 s (12 atoms, 500 k-points) to 50 s (24 atoms, 90 k-points, light settings) on 16 vCPUs (AMD EPYC), summing to 2.2 min.", "r²SCAN single point (12 atoms, 480 k-points, spin-polarised): 5 s on one H100 GPU.", "r²SCAN relaxation (12 atoms, 216 k-points, spin-polarised, 7 steps): 36 s on 16 vCPUs (AMD EPYC).", "r²SCAN relaxation, 2 runs: 66 s (12 atoms, 180 k-points, 6 steps) and 5.7 min (24 atoms, 90 k-points, spin-polarised, 7 steps) on 4 vCPUs (Intel Xeon 6975P-C).", "r²SCAN single point, 11 runs (spin-polarised): from 62 s (12 atoms, 180 k-points, light settings) to 9.6 min (24 atoms, 240 k-points) on 16 vCPUs, summing to 35 min.", "r²SCAN single point, 2 runs (12 atoms, 180 k-points, spin-polarised, light settings): 39 to 56 s each on one H100 GPU.", "r²SCAN single point, 10 runs (spin-polarised, light settings): from 2.5 min (12 atoms, 180 k-points) to 21 min (24 atoms, 90 k-points) on 4 vCPUs, summing to 63 min.", "r²SCAN single point with band energies (12 atoms, 480 k-points, bands at 222 k-points, spin-polarised): 3.9 min on 4 vCPUs (Intel Xeon 6975P-C).", "Together these used 15 vCPU-hours and 99 s of an H100."]}}